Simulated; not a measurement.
{"formula": "Sc3Ir2Pd", "space_group": "P4/mmm", "property": "relaxed structure and formation energy", "method": {"name": "r²SCAN", "program": "our DFT code", "known_error": "On alloys and other crystals with few anions or none in our tests, it missed measured formation enthalpies by 0.05 eV per atom and volumes by 1.5% on average. Its competing phases and elements may have used any of our builds. Put on one zero, their energies agreed within 0.13 meV per atom in nine of ten, but about one magnetic run in fifty ended in another state."}, "notes": ["A learned potential took the relaxation's first steps, and DFT finished it. No distortion of lower symmetry was looked for, except any that an order of spins or orbitals brings, so the crystal may be unstable against one.", "The values with spin–orbit coupling rest on a further run, with no atom moved. All the others leave it out. In our tests on six compounds, our DFT code and VASP differed by 0.01 eV per atom on average in the coupling's effect on the formation energy.", "The hull is built from a list of measured and predicted phases of these elements, in the same method. Most of those were relaxed by a learned potential and then loosely by DFT, which in a few left the potential's cell as it was.", "In our tests the cohesive energies of 22 transition metals missed by 0.4 eV per atom on average, and a compound carries its elements' errors in proportion.", "The states at the Fermi level are averaged over about 0.1 eV.", "A label such as Sc1 counts that element's sites, in the structure's order.", "The formation energy is relative to hcp Sc (ferromagnetic in r²SCAN, unlike the real metal; the moments lower that metal by about 40 meV per Sc atom), fcc Ir and fcc Pd (ferromagnetic in r²SCAN, unlike the real metal; the moments lower that metal by about 10 meV per Pd atom).", "Our list of phases has no other structure of this formula, so none was compared."], "structure": {"cell": {"a": 3.162, "c": 10.203}, "sites": [["Sc", "1a", 0, 0, 0], ["Sc", "2g", 0, 0, 0.3254], ["Ir", "2h", 0.5, 0.5, 0.1655], ["Pd", "1d", 0.5, 0.5, 0.5]], "relaxed_in": "r²SCAN", "before_relaxation": {"source": "a calculated one from the Alexandria database", "space_group": "P4/mmm", "cell": {"a": 3.169, "c": 10.298}, "sites": [["Sc", "1a", 0, 0, 0], ["Sc", "2g", 0, 0, 0.3269], ["Ir", "2h", 0.5, 0.5, 0.1658], ["Pd", "1d", 0.5, 0.5, 0.5]]}}, "values": {"formation_energy_eV_per_atom": -1.061, "energy_above_hull_meV_per_atom": 7, "cohesive_energy_eV_per_atom": 6.13, "band_gap_eV": 0.0, "states_at_fermi_level_per_eV_per_atom": 0.35, "unenhanced_sommerfeld_coefficient_mJ_per_K2_per_mol_of_atoms": 0.83, "density_g_per_cm3": 10.19, "volume_Å3_per_atom": 17.0, "magnetic_order": "none", "formation_energy_with_spin_orbit_eV_per_atom": -1.046, "band_gap_with_spin_orbit_eV": 0.0, "states_at_fermi_level_with_spin_orbit_per_eV_per_atom": 0.36, "dimensions_of_bonding": 3, "is_polar": false, "nearest_neighbours_Å": {"Sc–Ir": 2.77, "Sc–Pd": 2.86}, "neighbours": {"Sc1": "8 Ir at 2.80 Å and 6 Sc (4 at 3.16 and 2 at 3.32 Å)", "Sc2": "4 Ir at 2.77 Å, 4 Pd at 2.86 Å and 6 Sc (4 at 3.16, 1 at 3.32 and 1 at 3.56 Å)", "Ir": "8 Sc (4 at 2.77 and 4 at 2.80 Å) and 4 Ir at 3.16 Å", "Pd": "8 Sc at 2.86 Å and 4 Pd at 3.16 Å"}, "shortest_distances_of_other_pairs_Å": {"Ir–Pd": 3.41}, "lowest_mixture_of_other_formulas": [{"formula": "Sc2IrPd", "space_group": "Fm-3m", "share_of_atoms": 0.667, "formation_energy_eV_per_atom": -1.041, "structure_is_from": "the Materials Project"}, {"formula": "ScIr", "space_group": "Pm-3m", "share_of_atoms": 0.333, "formation_energy_eV_per_atom": -1.122, "structure_is_from": "the Materials Project"}], "energy_above_that_mixture_meV_per_atom": 7}, "notes_on_the_results": {"notes": ["The relaxed crystal is itself among the listed phases, one from Alexandria.", "No lower state came from starting with parallel or opposed spins."]}, "run_times": {"relaxation_and_ground_state": ["The learned potential PET-MAD, first guess at the structure, which DFT may not use (6 atoms): 12 s on 4 vCPUs (AMD EPYC).", "Our DFT code, r²SCAN single point, 12 runs: from 7 s (6 atoms, 324 k-points, light settings) to 28 s (12 atoms, 200 k-points, spin-polarised, light settings) on 4 vCPUs (AMD EPYC), summing to 2.9 min.", "Our DFT code, r²SCAN relaxation (6 atoms, 384 k-points, 6 steps): 15 s on 4 vCPUs (AMD EPYC).", "Our DFT code, r²SCAN relaxation (6 atoms, 864 k-points, 5 steps): 9 s on 16 vCPUs (AMD EPYC).", "Our DFT code, r²SCAN single point with band energies (6 atoms, 486 k-points, bands at 207 k-points): 13 s on 4 vCPUs (AMD EPYC).", "Our DFT code, r²SCAN single point with density of states (6 atoms, 243 k-points, 1,944-point k-mesh for the density of states): 13 s on 4 vCPUs (AMD EPYC).", "Our DFT code, r²SCAN+SOC single point with density of states (6 atoms, 243 k-points, 1,944-point k-mesh for the density of states): 15 s on 16 vCPUs (AMD EPYC).", "Together these used 21 vCPU-minutes."]}}